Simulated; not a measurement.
{"reaction": "Hf(NEt2)4 → Hf(NHEt)(NEt2)3 + C2H4", "what": "Loss of an alkene from NEt2 in tetrakis(diethylamido)hafnium, in the gas", "ligands": {"NEt2": "diethylamido", "NHEt": "ethylamido"}, "about": "Each species is calculated as one uncharged molecule in vacuum, in its lowest form found, whatever its form in a real solid, liquid or vapour. Molecules are chosen to fill series, and some have never been made.", "series": ["Loss of an alkene from NEt2 in M(NEt2)4, in the gas", "Loss of an alkene from X in HfX4, in the gas", "Loss of an alkene from NEt2 in Hf(NEt2)Z3, in the gas"], "method": {"program": "The DFT code, in Gaussian basis sets, with all electrons and scalar relativity (X2C).", "structures": "Shapes, conformers and spins were searched with the learned potential OrbMol-v2. The lowest few of each spin were then relaxed in PBE0-D3(BJ), which also gave the harmonic vibrations. That used x2c-TZVPPall on C and H, and the energies' basis on other atoms.", "energies": "Single points on those structures, each with a search for lower electronic states, in x2c-TZVPPall (quadruple zeta from K on) with added diffuse functions, and with no counterpoise correction. Open shells are unrestricted, and so is a singlet where that lowers it. Each species has the spin that is lowest in ωB97M-V, which is the main method. ωB97M(2) is a double hybrid.", "thermal_terms": "An ideal gas at 1 bar, of rigid rotors with PBE0-D3(BJ)'s unscaled harmonic vibrations. The entropy of modes under about 100 cm⁻¹ is damped by Grimme's formula. Only one conformer counts, so entropies and free energies of floppy molecules are rough. All the methods share these terms, and the spin–orbit shift.", "charges_and_bond_orders": "Intrinsic charges and spin populations come from the DFT code's own form of intrinsic atomic orbitals, and bond orders are Wiberg–Mayer indices in similar orbitals.", "spin_orbit_coupling": "Its shift is that of self-consistent two-component PBE0, in a triple-zeta basis with spin–orbit core potentials on heavy atoms. A light degenerate radical has its first-order lowering instead, and a free F, Cl or Br atom has its hydride's shift plus that lowering (an atom's from the DFT code's built-in PBE atom)."}, "check_against_measurements": "This kind of step is unchecked, as the check had no such case. On 16 measured enthalpies of reductive elimination (of H2, CH4, SiH4 or a halogen, mostly from groups 13 and 14), ωB97M-V is off by a mean of 11 kJ/mol (3.7%), and passes the marks that were set beforehand.", "check_of_the_search": "Of 139 random reactions that were searched again, with 2.5 times the effort and other random starts, 0 of 263 species and 2 of 32 saddles came out over 4 kJ/mol lower. The largest fall in a barrier was 41 kJ/mol (13%). The reaction enthalpies moved by a mean of 0.1 kJ/mol (0.04%). That leaves out 1 whose repeat hadn't ended.", "products_less_reactants": {"enthalpy_at_298_K_kJ_per_mol": {"ωB97M-V": 72.3, "PBE0-D3(BJ)": 86.5, "r²SCAN-D4": 74.7, "ωB97M(2)": 75.7}, "agreement": "The 4 values agree on its sign. They span 14 kJ/mol, or 20% of ωB97M-V's.", "its_parts_kJ_per_mol": {"ωB97M-V electronic energy": 83.1, "spin–orbit shift": 0.1, "PBE0-D3(BJ) zero-point energy": -13.7, "heating to 298 K": 2.7}, "PBE0-D3(BJ)_entropy_at_298_K_J_per_mol_K": 165, "ωB97M-V_Gibbs_energy_at_1_bar_kJ_per_mol": {"298 K": 23, "500 K": -12, "700 K": -46}, "D3(BJ)_dispersion's_part_of_PBE0's_value_kJ_per_mol": 19.8}, "barrier": {"path": "One step, in the reactant's spin, in which a hydrogen moves from the alkyl group's second carbon to the ligand's donor atom, whose bond to that group breaks. No other mechanism was searched, and one may be faster.", "search": "It's the lowest found in 48 tries with the learned potential OrbMol-v2, refined in PBE0-D3(BJ). Only the potential's own saddle, which lies close by, was followed downhill to both sides.", "check_against_measurements": "This kind of step is unchecked, as the check had no such case. A check on 9 measured activation energies (of β-hydride elimination from alkyls of B, Al and Ga, and of the decay of SiH4, Si2H6 and GeH4) missed its marks, as only 5 gave a saddle in PBE0. With ωB97M-V added for such saddles, 9 of the same cases give one, and ωB97M-V is off by a mean of 10 kJ/mol (6.3%), and most on Si2H6, whose saddle lies under its products. Its changes between like molecules are 83% off, and too few are clear for a verdict.", "from_the_separate_reactants_to_the_saddle_without_tunnelling": {"enthalpy_at_298_K_kJ_per_mol": {"ωB97M-V": 263.8, "PBE0-D3(BJ)": 258.3, "r²SCAN-D4": 253.0, "ωB97M(2)": 265.6}, "agreement": "The 4 values agree on its sign. They span 13 kJ/mol, or 5% of ωB97M-V's.", "its_parts_kJ_per_mol": {"ωB97M-V electronic energy": 278.8, "spin–orbit shift": 0.1, "PBE0-D3(BJ) zero-point energy": -13.4, "heating to 298 K": -1.7}, "PBE0-D3(BJ)_entropy_at_298_K_J_per_mol_K": -15, "ωB97M-V_Gibbs_energy_at_1_bar_kJ_per_mol": {"298 K": 268, "500 K": 270, "700 K": 271}, "D3(BJ)_dispersion's_part_of_PBE0's_value_kJ_per_mol": -6.1}, "saddle_in_PBE0-D3(BJ)": {"imaginary_wavenumber_cm⁻¹": 1010, "breaking": [{"bond": "C–H", "length_Å": 1.701, "order": 0.31}, {"bond": "N–C", "length_Å": 1.53, "order": 0.89}], "forming": [{"bond": "N–H", "length_Å": 1.158, "order": 0.56}], "moving_hydrogen's_intrinsic_charge_e": 0.26, "centre's_intrinsic_charge_e": 1.36, "atoms_Å": "Hf 0.000 0.000 0.000; C 3.277 0.874 2.151; C 2.411 1.355 0.998; N 1.998 0.311 0.076; C 3.062 -0.166 -0.774; C 2.577 -1.133 -1.835; H 2.750 0.118 2.737; H 4.214 0.439 1.800; H 3.520 1.706 2.815; H 1.530 1.861 1.428; H 2.943 2.143 0.442; H 3.555 0.690 -1.263; H 3.842 -0.657 -0.175; H 2.115 -2.015 -1.386; H 1.839 -0.664 -2.489; H 3.410 -1.475 -2.451; C 0.401 -4.197 -0.078; C 0.497 -3.003 0.860; N -0.378 -1.905 0.511; C -1.802 -2.185 0.550; C -2.341 -2.576 1.916; H 1.133 -4.958 0.199; H 0.594 -3.896 -1.110; H -0.585 -4.664 -0.044; H 0.306 -3.337 1.889; H 1.520 -2.621 0.859; H -2.073 -2.956 -0.186; H -2.337 -1.283 0.211; H -2.102 -1.812 2.657; H -1.917 -3.521 2.258; H -3.426 -2.697 1.878; C -0.134 2.299 3.212; C -0.563 0.939 2.738; N -1.117 1.266 1.350; C -2.562 1.504 1.387; C -3.075 2.126 0.107; H -0.624 2.288 1.583; H -0.854 2.758 3.892; H 0.858 2.329 3.664; H -1.333 0.392 3.292; H 0.283 0.242 2.627; H -2.766 2.173 2.232; H -3.079 0.562 1.590; H -2.874 1.486 -0.754; H -4.152 2.289 0.172; H -2.601 3.093 -0.069; C 0.179 2.480 -1.919; C -0.589 1.403 -2.662; N -0.722 0.178 -1.899; C -1.300 -0.902 -2.676; C -2.783 -0.740 -2.981; H -0.307 2.748 -0.975; H 0.230 3.394 -2.512; H 1.202 2.165 -1.702; H -1.575 1.803 -2.935; H -0.075 1.191 -3.613; H -1.149 -1.840 -2.137; H -0.749 -1.005 -3.624; H -3.149 -1.593 -3.557; H -2.984 0.161 -3.563; H -3.363 -0.681 -2.058"}}, "rates": {"method": "Transition-state theory for this one path, with no tunnelling or recrossing. It's capped where the step or its reverse would outrun the collisions of hard spheres 5 Å across. It's the forward rate alone, in the high-pressure limit, so a small molecule at a reactor's pressure can be far slower, and a surface far faster. The rates aren't checked against measurements, and an error of 10 kJ/mol changes one 8-fold at 300 °C. The methods share their entropies, whose error can be tenfold too, and isn't in the spread.", "200 °C": {"log10_of_the_rate_per_s": {"ωB97M-V": -16.8, "PBE0-D3(BJ)": -16.2, "r²SCAN-D4": -15.6, "ωB97M(2)": -17.0}, "spread_across_methods_in_powers_of_ten": 1.4, "in_ωB97M-V": {"set_by": "the saddle", "ΔH_kJ_per_mol": 264, "log10_of_the_prefactor_of_exp(−ΔH/RT)_per_s": 12.3}}, "300 °C": {"log10_of_the_rate_per_s": {"ωB97M-V": -11.6, "PBE0-D3(BJ)": -11.1, "r²SCAN-D4": -10.6, "ωB97M(2)": -11.7}, "spread_across_methods_in_powers_of_ten": 1.1, "in_ωB97M-V": {"set_by": "the saddle", "ΔH_kJ_per_mol": 263, "log10_of_the_prefactor_of_exp(−ΔH/RT)_per_s": 12.4}}, "400 °C": {"log10_of_the_rate_per_s": {"ωB97M-V": -7.9, "PBE0-D3(BJ)": -7.5, "r²SCAN-D4": -7.1, "ωB97M(2)": -8.0}, "spread_across_methods_in_powers_of_ten": 1.0, "in_ωB97M-V": {"set_by": "the saddle", "ΔH_kJ_per_mol": 263, "log10_of_the_prefactor_of_exp(−ΔH/RT)_per_s": 12.5}}}, "species": [{"species": "Hf(NEt2)4", "name": "tetrakis(diethylamido)hafnium", "formula": "C16H40HfN4", "spin": "singlet", "starts_relaxed": {"by the learned potential": 60, "by DFT, until clearly higher": 2}, "in_PBE0-D3(BJ)": {"bonds_to_the_centre": [{"ligand": "NEt2", "count": 4, "distances_Å": {"Hf–N": 2.042}, "bond_order": 0.94, "relaxed_force_constant_N_per_m": 287, "ligand's_intrinsic_charge_e": -0.33}], "angles_degrees": {"N–Hf–N": [106, 107, 108, 110, 115]}, "centre's_charge_e": {"intrinsic": 1.33, "Bader": 2.45}, "dipole_moment_D": 0.55, "highest_filled_level_eV": -5.54, "orbital_gap_eV": 5.31, "zero_point_energy_kJ_per_mol": 1451.7, "entropy_at_298_K_J_per_mol_K": 817, "strongest_harmonic_infrared_bands_[cm⁻¹,km/mol]": [[2950, 187], [2961, 187], [2993, 146], [3046, 198], [3123, 249]], "atoms_Å": "Hf 0.000 0.000 0.000; C 3.513 0.385 2.147; C 2.782 1.183 1.076; N 2.000 0.373 0.172; C 2.771 -0.381 -0.803; C 3.422 0.459 -1.893; H 2.803 -0.186 2.750; H 4.221 -0.321 1.710; H 4.074 1.047 2.810; H 2.114 1.898 1.565; H 3.509 1.796 0.525; H 3.535 -0.997 -0.307; H 2.104 -1.105 -1.292; H 2.663 0.994 -2.465; H 4.117 1.191 -1.479; H 3.985 -0.176 -2.581; C 0.798 -3.963 -0.553; C 0.713 -2.988 0.613; N -0.299 -1.964 0.449; C -1.655 -2.421 0.690; C -2.008 -2.575 2.162; H 1.569 -4.717 -0.374; H 1.043 -3.435 -1.477; H -0.146 -4.486 -0.711; H 0.545 -3.551 1.542; H 1.684 -2.500 0.740; H -1.841 -3.369 0.165; H -2.356 -1.706 0.242; H -1.924 -1.612 2.669; H -1.341 -3.280 2.662; H -3.030 -2.941 2.283; C -0.224 2.503 3.070; C -0.582 1.115 2.555; N -1.198 1.088 1.244; C -2.491 1.722 1.206; C -3.279 1.390 -0.045; H 0.394 3.038 2.345; H -1.121 3.098 3.246; H 0.324 2.438 4.012; H -1.231 0.618 3.295; H 0.339 0.505 2.531; H -2.401 2.816 1.285; H -3.074 1.409 2.088; H -3.464 0.316 -0.117; H -4.245 1.898 -0.032; H -2.744 1.692 -0.946; C 0.056 2.623 -1.863; C -0.402 1.452 -2.712; N -0.593 0.239 -1.948; C -1.230 -0.810 -2.718; C -0.353 -1.416 -3.806; H -0.669 2.854 -1.078; H 0.181 3.517 -2.477; H 1.017 2.416 -1.385; H -1.352 1.721 -3.205; H 0.322 1.307 -3.527; H -2.153 -0.421 -3.177; H -1.537 -1.609 -2.039; H -0.882 -2.218 -4.326; H 0.558 -1.834 -3.373; H -0.061 -0.675 -4.552"}}, {"species": "Hf(NHEt)(NEt2)3", "name": "tris(diethylamido)(ethylamido)hafnium", "formula": "C14H36HfN4", "spin": "singlet", "starts_relaxed": {"by the learned potential": 88, "by DFT, until clearly higher": 2}, "in_PBE0-D3(BJ)": {"bonds_to_the_centre": [{"ligand": "NHEt", "count": 1, "distances_Å": {"Hf–N": 2.052}, "bond_order": 0.94, "relaxed_force_constant_N_per_m": 281, "ligand's_intrinsic_charge_e": -0.38}, {"ligand": "NEt2", "count": 2, "distances_Å": {"Hf–N": 2.043}, "bond_order": 0.96, "relaxed_force_constant_N_per_m": 290, "ligand's_intrinsic_charge_e": -0.33}, {"ligand": "NEt2", "count": 1, "distances_Å": {"Hf–N": 2.029}, "bond_order": 0.97, "relaxed_force_constant_N_per_m": 302, "ligand's_intrinsic_charge_e": -0.3}], "angles_degrees": {"N–Hf–N": [104, 109, 110, 115]}, "centre's_charge_e": {"intrinsic": 1.33, "Bader": 2.45}, "dipole_moment_D": 0.81, "highest_filled_level_eV": -5.65, "orbital_gap_eV": 5.42, "zero_point_energy_kJ_per_mol": 1303.8, "entropy_at_298_K_J_per_mol_K": 762, "strongest_harmonic_infrared_bands_[cm⁻¹,km/mol]": [[1180, 161], [2957, 349], [2967, 271], [3119, 134], [3129, 201]], "atoms_Å": "Hf 0.000 0.000 0.000; C 0.011 -0.915 -4.157; C -0.536 0.047 -3.115; N -0.755 -0.566 -1.822; H 0.964 -1.336 -3.834; H 0.159 -0.416 -5.119; H -0.683 -1.745 -4.315; H 0.166 0.879 -2.989; H -1.461 0.501 -3.503; H -1.413 -1.331 -1.904; C 2.740 -2.272 -1.620; C 2.593 -0.892 -0.998; N 1.838 -0.858 0.240; C 2.523 -1.510 1.331; C 1.953 -1.157 2.689; H 3.287 -2.218 -2.565; H 3.284 -2.950 -0.961; H 1.755 -2.701 -1.816; H 2.108 -0.233 -1.733; H 3.592 -0.457 -0.833; H 2.515 -2.604 1.218; H 3.585 -1.218 1.307; H 2.013 -0.080 2.864; H 2.511 -1.661 3.481; H 0.905 -1.451 2.768; C -1.263 1.208 3.126; C -1.852 -0.116 2.685; N -1.252 -0.612 1.475; C -1.589 -1.988 1.169; C -3.037 -2.225 0.766; H -1.741 1.552 4.045; H -1.399 1.978 2.366; H -0.192 1.113 3.313; H -1.713 -0.857 3.489; H -2.941 -0.002 2.573; H -0.939 -2.341 0.346; H -1.331 -2.639 2.020; H -3.717 -1.980 1.583; H -3.302 -1.601 -0.090; H -3.202 -3.271 0.499; C -2.002 2.461 -0.546; C -0.636 3.028 -0.209; N 0.378 2.011 -0.030; C 1.701 2.579 0.156; C 1.928 3.215 1.521; H -2.733 3.265 -0.645; H -2.364 1.787 0.236; H -1.981 1.903 -1.484; H -0.328 3.716 -1.013; H -0.730 3.651 0.693; H 2.444 1.791 0.014; H 1.889 3.331 -0.626; H 2.939 3.625 1.591; H 1.807 2.471 2.311; H 1.227 4.028 1.714"}}, {"species": "C2H4", "name": "ethylene", "formula": "C2H4", "smiles": "C=C", "spin": "singlet"}], "run_times": ["search over shapes, conformers and spins, with the learned potential OrbMol-v2, 3 runs (6 to 61 atoms): 14 to 2,313 s each on 4 vCPUs (AMD EPYC).", "PBE0-D3(BJ) relaxations and vibrations, in the DFT code, 2 runs (55 to 61 atoms): 899 to 1,004 s each on 32 vCPUs (AMD EPYC).", "single points in four functionals, with PBE0's charges and bond orders, in the DFT code, 3 runs (55 to 61 atoms): 307 to 395 s each on 32 vCPUs (AMD EPYC).", "PBE0-D3(BJ) relaxations and vibrations, in the DFT code (6 atoms): 10 s on 4 vCPUs (AMD EPYC).", "single points in four functionals, with PBE0's charges and bond orders, in the DFT code (6 atoms): 17 s on 4 vCPUs (AMD EPYC).", "PBE0 single points without and with spin–orbit coupling, in the DFT code, 2 runs (61 atoms): 22 to 27 s each on 32 vCPUs (AMD EPYC).", "PBE0 single points without and with spin–orbit coupling, in the DFT code (55 atoms): 29 s on 16 vCPUs (AMD EPYC).", "PBE0 single points without and with spin–orbit coupling, in the DFT code (6 atoms): 3 s on 4 vCPUs (AMD EPYC).", "search for the saddle point, with the learned potential OrbMol-v2 (61 atoms): 3,630 s on 4 vCPUs (AMD EPYC).", "PBE0-D3(BJ) saddle search and vibrations, in the DFT code (61 atoms): 622 s on 32 vCPUs (AMD EPYC)."]}